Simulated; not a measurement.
{"formula": "SnSeS", "space_group": "P3m1", "property": "self-trapping of a carrier as a small polaron", "of": {"carrier": "electron"}, "method": {"name": "r²SCAN+rVV10 supercell at one k-point, searched from several distortions in PBEsol, with the carrier's self-interaction avoided by taking its energy from an orbital of the distorted, neutral cell and its forces from a run with a twentieth of it", "program": "VASP 6.6.1, with our DFT code for the permittivities", "known_error": "In 34 cases in oxides and halides, of which only three were free holes, it agreed with measurement on whether a carrier traps itself."}, "notes": ["A starting distortion around a single atom was calculated for Sn, and for no other element.", "The values leave out spin–orbit coupling.", "The remaining notes are on the crystal's structure and ground state.", "The gap in r²SCAN+rVV10 is typically 20 to 30% too narrow, by our tests.", "With spin–orbit coupling a gap in r²SCAN+rVV10 is usually too narrow, so it needn't be nearer the real one than the gap without."], "values": {"trapping_energy_eV": 0.0}, "structure": {"cell": {"a": 3.744, "c": 6.097}, "sites": [["Sn", "1a", 0, 0, 0], ["Se", "1b", "1/3", "2/3", 0.2611], ["S", "1c", "2/3", "1/3", 0.7624]], "relaxed_in": "r²SCAN+rVV10", "starting_structure": "a calculated one from the Materials Project"}, "ground_state": {"method": "r²SCAN+rVV10", "program": "our DFT code", "energy_above_hull_meV_per_atom": 14, "magnetic_order": "none"}, "notes_on_the_results": {"notes": ["The supercell has 54 atoms, and its images lie 11.2 Å apart. In that cell, at one mean-value k-point, away from Γ, VASP relaxed two starting distortions with PBEsol, in which none bound the electron, and then the likeliest of them with r²SCAN+rVV10. In r²SCAN+rVV10, at that k-point, the undistorted cell's lowest empty orbital is 49% on Sn, 27% on Se and 24% on S, counting only what lies within spheres about the atoms, which would miss much of it if it is s-like.", "No self-trapped electron was found. From the likeliest starting structure it spread too far to count as localised in both functionals, even when the forces that it exerts on the atoms were artificially increased. So the trapping energy is given as 0. A large polaron, wider than the cell, isn't ruled out.", "The remaining notes are on the crystal's structure and ground state.", "Another structure of this formula, one from OQMD in space group Pmn2_1, lies 9 meV per atom below the crystal."]}, "run_times": {"this_property": ["Our DFT code, r²SCAN single point, 2 runs (3 atoms): 6 s (144 k-points) and 11 s (600 k-points) on 4 vCPUs (AMD EPYC).", "Our DFT code, r²SCAN single point with band energies, 3 runs (3 atoms, 144 k-points): from 6 s (bands at 35 k-points) to 8 s (bands at 127 k-points) on 4 vCPUs (AMD EPYC), summing to 20 s.", "Our DFT code, r²SCAN DFPT Γ-point phonons, permittivity and Born charges with their ground state (3 atoms, 243 k-points, further k-points of its own for the field's response): 44 s on 4 vCPUs (Intel Xeon).", "pydefect, finite-size charge corrections, 2 runs: 2 to 3 s each on 4 vCPUs (AMD EPYC)."]}}